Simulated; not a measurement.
{"step": "Al(CH3)3* → Al(CH3)2* + CH3*", "covered_by": "Al*, 19 in the cell, or 16.4 a nm²", "face": "Al₃Sc(111)", "about": "Part of a network of reactions for the thermal atomic layer deposition of Al3Sc on itself. The slab was cut from the crystal at rev-vdW-DF2's lattice (a = 4.094 Å), and is 7.3 Å thick, with its lowest 50% of atoms held and Al and Sc outermost. In rev-vdW-DF2 it had the lowest surface energy of 9 endings of 5 low-index faces that aren't polar, each in its smallest cell, at chemical potentials midway between those of the film's equilibria with its two neighbouring solids. In rev-vdW-DF2's tests of this slab with Cl, CO and an adatom, a finer k-mesh than the energies' moved an energy of adsorption by up to 0.03 eV (2.3%), a wider cell (where the site was the same) by 0.04 eV (2.8%), and more held layers by 0.11 eV (7.6%), where the percentages are of those energies' mean size.", "method": "Plane-wave PAW DFT in our DFT code. rev-vdW-DF2 made the structures and vibrations, from starts that learned potentials proposed, and r²SCAN+rVV10, optB88-vdW and RPBE are single points on those structures. optB88-vdW is close kin to rev-vdW-DF2, so their agreement shows little. RPBE has no dispersion, so it binds large fragments too weakly, to the slab and to each other. A star marks what is adsorbed. Energies are electronic, with no zero-point energy unless they say so. PET-MAD ran with D3 dispersion. The slab is Al48Sc16, with its lowest 32 atoms held, in a cell of 1.16 nm² by 27.5 Å, with a dipole correction. Its k-mesh is 2×2 shifted for structures and 3×3 shifted for energies, which are extrapolated from a Gaussian smearing of 0.2 eV. Each energy had a search for lower electronic states. rev-vdW-DF2's also tested for a magnet, and the other methods have spin only where it found one. In a bond or a structure the slab's atoms are marked (s) and the layer's (l), and z is from the slab's highest atom under the layer alone. Atoms count as bonded within 1.22 times the sum of their covalent radii plus 0.1 Å, and hollows of different stacking aren't told apart. Wavenumbers are with the slab held still, so by the reduced mass the stretch of a bond to one of its atoms is too low, by up to about half where that atom is much the lighter. The layer is held still too, so the stretch of a heavy atom's bond to one of its light atoms can be several times too low. The layer serves as the surface. Its atoms stay near their places in the lowest arrangement found in which all touch the slab, and none of the slab's moves by over about 1.8 Å. Each energy is taken against that layer alone. Whatever the equation names is added to the whole layer. Whether such a layer would form, or last at a process's temperature, isn't tested here. Each reactant and product is at its lowest found, in a cell of its own with the whole layer.", "the_layer_alone_in_rev-vdW-DF2": {"copies_by_their_bonds": {"Al to 2 Al and 1 Sc": 5, "Al to 1 Al": 5, "Al to 1 Al and 1 Sc": 4, "Al to 1 Sc": 2, "Al to 3 Al": 2, "Al to 2 Al": 1}, "contacts_of_bonding_length_between_copies": {"Al–Al": 57}}, "search": "The learned potential PET-MAD began 18 scans and 40 guesses with the bonds half made, and refined the lowest. DFT tried 3 of its lowest paths, and a lower one may exist. Moves between sites are taken to be faster than the step.", "known_errors": ["Against 15 barriers of small molecules on Ru, Rh, Ir and NiAl, derived from measurements (three are those of functionals that match molecular beams, one of them RPBE), the mean absolute error was 0.41 eV (46% of the mean size) in rev-vdW-DF2, 0.50 (55%) in r²SCAN+rVV10, 0.35 (39%) in optB88-vdW and 0.16 (18%) in RPBE. On average rev-vdW-DF2 put the 7 from the gas 0.56 eV (77%) too low, the 5 splittings on the surface 0.29 eV (31%) too low and the 3 recombinations 0.28 eV (22%) too high. In rev-vdW-DF2, 29 differences between them of over 0.2 eV (0.87 on average) were 58% off, and 86% had the right sign. So rev-vdW-DF2 missed our pass mark (0.2 eV and 25%, with differences under 50% off and 85% right in sign). RPBE met it. Trends between faces are barely tested. No measured case had a halogen, a precursor or a large ligand, or was on Mo or a silicide.", "In all 26 whole reactions that were checked against tabulated enthalpies (of metal halides, carbonyls and RuO₄), all four methods put the way from the gaseous precursor to the film too far uphill, by a mean 1.6 to 1.9 eV a molecule (47% to 57% of the mean size). Their spread doesn't show this error, and how it's shared among the steps is unknown.", "That check is of clean faces. Among spectators only two values were checked, water's binding among O on Ru and CO's barrier to burning among O on Rh (with 0.44 of a layer, against the measured 0.5), and the mean absolute error was 0.18 eV (20% of the mean size) in rev-vdW-DF2, 0.33 (37%) in r²SCAN+rVV10, 0.18 (21%) in optB88-vdW and 0.27 (30%) in RPBE. These are too few for a pass.", "A lower arrangement may exist. A fragment that is no step's reactant has seldom had such a start.", "Of 161 random states and tops on covered faces, a search twice as long from another seed found one lower by over 0.1 eV for 29 (18%), by 1.12 eV at most, and only a higher one for 25. It found one for 1 of the 2 that had none.", "In 14 random cases with no spin in the narrower cells, VASP's r²SCAN+rVV10 gave the saddles' heights over their two ends within 0.008 eV of this program's on average (1.0% of their mean size), and 0.04 eV at worst."], "outcome": "On the lowest proposed path DFT couldn't converge this step's saddle, so the barrier is only an estimate, which may be too high or too low. The top is no stationary point: DFT relaxed it with its reacting coordinates held where PET-MAD's path was highest, and with springs on any other bond within the adsorbate that was about to part. ", "top_above_the_reactants_eV": {"clean": {"rev-vdW-DF2": 0.21, "r²SCAN+rVV10": 0.16, "optB88-vdW": 0.25, "RPBE": 0.3}}, "top_above_the_free_molecule_eV": {"clean": {"rev-vdW-DF2": -0.86, "r²SCAN+rVV10": -0.99, "optB88-vdW": -0.86, "RPBE": 0.1}}, "top_above_the_products_eV": {"clean": {"rev-vdW-DF2": 0.57, "r²SCAN+rVV10": 0.58, "optB88-vdW": 0.56, "RPBE": 0.58}}, "reaction_energy_eV": {"covered": {"rev-vdW-DF2": -0.25, "r²SCAN+rVV10": -0.05, "optB88-vdW": -0.29, "RPBE": -0.17, "range": "0.24 eV, 126% of their mean size (0.24 eV without RPBE)", "signs": "agree"}, "clean": {"rev-vdW-DF2": -0.35, "r²SCAN+rVV10": -0.42, "optB88-vdW": -0.3, "RPBE": -0.28}}, "in_rev-vdW-DF2": {"apart": {"Al(CH3)3*": "Al to 2 Al; C to 1 Al", "Al(CH3)2*": "Al to 3 Al", "CH3*": "C to 1 Al"}, "at_the_top": {"bonds_to_the_slab_Å": {"Al1–Al(l)": [2.59], "C10–Al(l)": [2.02]}, "own_bonds_Å": {"Al1–C2": 1.97, "Al1–C6": 1.97}, "bader_charge_e": "not given, as its basins were doubtful", "work_function_eV": {"the_layer_alone": 4.2, "with_it": 4.08}, "wavenumbers_cm-1": "23i 26 60 82 91 108 119 123 133 144 180 227 440 544 554 568 601 623 646 668 710 1170 1174 1175 1381 1391 1394 1398 1405 1423 2892 2917 2923 2950 2984 2990 3001 3007 3007", "structure_Å": "Al1 0.00 0.00 5.89; C2 -0.41 1.42 7.20; H3 0.48 2.05 7.34; H4 -1.22 2.09 6.86; H5 -0.69 1.02 8.19; C6 0.88 -1.68 6.41; H7 1.96 -1.51 6.53; H8 0.77 -2.47 5.64; H9 0.50 -2.08 7.36; C10 -2.50 -1.18 5.70; H11 -2.02 -2.08 6.11; H12 -2.27 -0.32 6.36; H13 -3.59 -1.31 5.84; Al(l) 0.05 0.72 3.41; Al(l) -2.25 -1.01 3.71"}}, "doubts": ["Some of these results are doubtful; see the notes after them."], "notes_on_the_results": {"doubts": ["Al(CH3)3* moves distant atoms of the slab or the layer by up to 1.21 Å, so its energy may include a change of the face itself.", "In rev-vdW-DF2 2 of 5 starts of Al(CH3)3* didn't stay as they were. The lowest of those became Al(CH3)* + 2 CH3*, 0.87 eV below the given state, which may be short-lived.", "Al(CH3)2* moves distant atoms of the slab or the layer by up to 1.21 Å, so its energy may include a change of the face itself.", "In rev-vdW-DF2 1 of 5 starts of Al(CH3)2* didn't stay as they were. The lowest of those moved an atom of the surface by 1.7 Å, 0.04 eV below the given state, which may be short-lived.", "CH3* moves distant atoms of the slab or the layer by up to 1.17 Å, so its energy may include a change of the face itself.", "The top moves distant atoms of the slab or the layer by up to 1.19 Å, so its energy may include a change of the face itself."]}, "run_times": ["a search for a fragment's layers with the learned potential PET-MAD (84 atoms): 1,716 s on 16 vCPUs (AMD EPYC).", "anneals by molecular dynamics, and relaxations with a learned potential, and not DFT (83 atoms): 96 s on one shared H100.", "relaxations with a learned potential, and not DFT (83 atoms): 1 s on one shared H100.", "rev-vdW-DF2 relaxation of a slab in our DFT code, 5 runs (83 atoms): 60 to 186 s each on 16 vCPUs (AMD EPYC, Intel Xeon).", "rev-vdW-DF2 single point on a slab in our DFT code, with a search for lower electronic states, 4 runs (83 to 96 atoms): 43 to 574 s each on 16 vCPUs (AMD EPYC, Intel Xeon).", "a search for a fragment's poses with the learned potential PET-MAD (96 atoms): 1,081 s on 16 vCPUs (Intel Xeon).", "a search for a step's saddles with the learned potential PET-MAD (96 atoms): 1,002 s on 16 vCPUs (Intel Xeon).", "rev-vdW-DF2 search for a saddle and its ends in our DFT code, with the learned potential PET-MAD choosing the steps (96 atoms): 1,366 s on 16 vCPUs (AMD EPYC).", "r²SCAN+rVV10 single point on a slab in our DFT code, with a search for lower electronic states, 2 runs (83 to 96 atoms): 122 to 172 s each on 16 vCPUs (AMD EPYC, Intel Xeon).", "optB88-vdW single point on a slab in our DFT code, with a search for lower electronic states, 2 runs (83 to 96 atoms): 40 to 67 s each on 16 vCPUs (AMD EPYC, Intel Xeon).", "RPBE single point on a slab in our DFT code, with a search for lower electronic states, 2 runs (83 to 96 atoms): 32 to 39 s each on 16 vCPUs (AMD EPYC).", "rev-vdW-DF2 force constants of an adsorbate by finite differences in our DFT code, 3 runs (96 atoms): 305 to 382 s each on 16 vCPUs (AMD EPYC, Intel Xeon)."]}